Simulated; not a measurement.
{"molecule": "Co(CO)3(NO)", "what": "How tricarbonyl(nitrosyl)cobalt ionises, takes up an electron and breaks into ions, in the gas", "formula": "C3CoNO4", "ligands": {"CO": "carbonyl", "NO": "nitrosyl"}, "about": "Each species is calculated as one molecule in vacuum, in its lowest form found. Molecules are chosen to fill series, and some have never been made.", "series": ["The ions of M(CO)3(NO), in the gas", "The ions of Co(CO)ₙ(NO), in the gas", "Ions by the loss of CO from M(CO)3(NO), in the gas", "Ions by the loss of CO from Co(CO)ₙ(NO), in the gas", "Ions by the loss of NO from M(CO)3(NO), in the gas", "Ions by the loss of NO from Co(CO)ₙ(NO), in the gas"], "method": {"program": "PySCF 2.15.1, with density fitting. Our own code converges most of its orbitals, by direct minimisation, moves the atoms, and does some of its sums in a faster order.", "structures": "Relaxed in ωB97X-D3(BJ) and def2-TZVP (def2-SVP on C and H past 12 atoms), with core potentials beyond Kr, and with diffuse s and p functions for an anion. Differences of its forces gave the harmonic vibrations. Hirshfeld's charges and spins rest on spherical, spin-restricted Hartree–Fock atoms in their ground configurations, with fractional fillings.", "search": "A neutral's shapes, conformers and spins were searched with the learned potential OrbMol-v2, and then with DFT. Each ion was relaxed in its likely spins, first in def2-SVP, from the neutral's structure, from forms that the potential proposed and, with up to 8 atoms, from stretched and bent ones. It's the lowest form that any start reached, even if its bonds changed. Other isomers weren't searched for, and may lie lower.", "energies": "Differences of single points on those structures, with all electrons and scalar relativity (X2C), in x2c-TZVPPall with diffuse s, p and d functions (on H, x2c-TZVPall with a diffuse s). Each electronic state is the lowest found in ωB97X-D3(BJ), and the other methods start from it. Open shells are unrestricted, and so is a singlet where that was found to lower it. The main method is ωB97M-V, whose VV10 term is added after convergence, and B2GP-PLYP is a double hybrid. Each species has the spin that is lowest in ωB97M-V, unless all three other functionals put another lower. PBE0, and r²SCAN more so, tend to spread a hole or an extra electron too widely, which makes such ions too stable. An anion counts only if it holds its electron, in ωB97M-V and at its own structure, since the energy of one that doesn't depends on the basis.", "CCSD(T)": "On BHandHLYP's determinant of the same state, in x2c-QZVPPall with diffuse s to f functions (on H, x2c-TZVPPall with diffuse s and p). The empty orbitals are cut to the natural ones with fillings over about 10⁻⁴, and MP2 adds the rest. The valence is correlated, with the outer core of groups 1 to 12 and the filled d shell of groups 13 and 14. It isn't extrapolated to a complete basis.", "shared_terms": "Every method's value includes the same spin–orbit shift, from two-component X2C with Boettger's screening, in a split-valence basis, with 30% exact and 70% non-collinear Slater exchange, whose spin part is scaled where a transition metal's spin would otherwise change. In tests that scaling itself lowered a state by up to 0.14 eV (2% of an ionisation energy), and which states had it isn't recorded. The shift can also miss much of a degenerate level's lowering, which matters most in small radicals of heavy metals. Adiabatic values and thresholds are for 0 K, with the same unscaled zero-point energies. Vertical ones have none. An affinity is positive where the anion lies below the neutral.", "neutrals_whose_search_was_refined_in_PBE0-D3(BJ)_in_dft": ["Co(CO)3(NO)", "Co(CO)2(NO)", "CO", "Co(CO)3", "NO"]}, "checks_against_measurements": ["On 24 measured vertical ionisation energies of transition metals' compounds (d⁰ and d¹⁰ halides and oxides, metallocenes and two carbonyls), ωB97M-V is off by a mean of 0.22 eV (2.3%), which passes the limit of 5% that was set beforehand, as do its trends. Its mean signed error is -0.7%, and its largest is 0.64 eV. Its differences between related molecules are 32% off, and 27 of the 30 that are clearly not zero have the right sign. The other methods' mean errors are PBE0-D3(BJ) 3.5% on 24, r²SCAN-D4 4.2% on 24, B2GP-PLYP-D3(BJ) 4.2% on 24, CCSD(T) 1.6% on 16.", "On 23 measured adiabatic ionisation energies of transition metals' compounds (small oxides, carbonyls, Cp compounds and three monofluorides), ωB97M-V is off by a mean of 0.22 eV (2.9%), which passes the limit of 5% that was set beforehand, as do its trends. It had no case like this one, so this counts as unchecked.", "On 36 measured adiabatic electron affinities of transition metals' compounds (mostly oxides and carbonyls, with only two halides), ωB97M-V is off by a mean of 0.20 eV (9.8%), which passes the limit of 12% that was set beforehand, as do its trends. It had no case like this one, so this counts as unchecked.", "On 14 measured vertical detachment energies (two thirds of them of metal halides' closed-shell anions), ωB97M-V is off by a mean of 0.13 eV (2.7%), but that is too few to judge. It gave no value for 1 more. Its mean signed error is -2.0%, and its largest is 0.22 eV. Its differences between related molecules are 17% off, and 5 of the 5 that are clearly not zero have the right sign. The other methods' mean errors are PBE0-D3(BJ) 11.1% on 14, r²SCAN-D4 15.0% on 14, B2GP-PLYP-D3(BJ) 5.4% on 14, CCSD(T) 1.2% on 14.", "On 16 measured thresholds of dissociative ionisation (of halomethanes, three hydrides and three carbonyls), ωB97M-V is off by a mean of 0.25 eV (2.1%), which passes the limit of 3% that was set beforehand, as do its trends. It had no case like this one, so this counts as unchecked.", "Vertical affinities and the other thresholds have no check of their own."], "check_of_the_search": "120 of these molecules, of up to 25 atoms, were drawn at random and calculated again from other starts, with twice the search. Of 63 main-group ones, 59 kept their ionisation energies and adiabatic affinity within 0.05 eV (about 0.5% of an ionisation energy), and in 1 a value changed by over 0.2 eV or only one search found the ion. Of 57 with a transition metal, 54 kept their ionisation energies and adiabatic affinity within 0.05 eV (about 0.5% of an ionisation energy), and in none a value changed by over 0.2 eV or only one search found the ion.", "check_in_a_second_code": "Psi4 1.11 repeated ωB97M-V's single points for 56 small molecules drawn at random, from its own first guess and with no search for the electronic state. Of 99 adiabatic ionisation energies and affinities, 88 agree within 0.02 eV (about 0.2% of an ionisation energy, or 1% of an affinity), and 9 differ by over 0.1 eV. In 8 of those Psi4's total energies are the higher, as they would be if it stopped in a higher state. The median difference is 0.3 meV. ", "doubts": ["Some of these results are doubtful; see the notes after them."], "ionisation": {"vertical_ionisation_energy": {"eV": {"ωB97M-V": 8.25, "PBE0-D3(BJ)": 8.47, "r²SCAN-D4": 8.84, "B2GP-PLYP-D3(BJ)": 8.23, "CCSD(T)": 8.51}, "agreement": "They agree on its sign, and span 0.61 eV (7% of ωB97M-V's).", "of_which_eV": {"spin–orbit": -0.01}}, "adiabatic_ionisation_energy": {"eV": {"ωB97M-V": 7.56, "PBE0-D3(BJ)": 7.96, "r²SCAN-D4": 8.75, "B2GP-PLYP-D3(BJ)": 7.83, "CCSD(T)": 8.28}, "agreement": "They agree on its sign, and span 1.19 eV (16% of ωB97M-V's).", "of_which_eV": {"zero-point": -0.04, "spin–orbit": 0.0}}, "the_ion's_relaxation_from_the_neutral's_structure_in_ωB97M-V_eV": -0.65, "the_orbital_that_is_emptied_in_ωB97M-V": {"percent_on": {"Co 3d": 37, "O 2p": 27, "N 2p": 25, "C 2p": 7}, "rms_radius_Å": 1.7, "note": "One of the two states is a broken-symmetry singlet, which can make this orbital too local.", "without_that_electron_it_is_a": "doublet"}}, "attachment": {"vertical_electron_affinity": {"eV": {"ωB97M-V": 0.56, "PBE0-D3(BJ)": 0.71, "r²SCAN-D4": 0.7, "B2GP-PLYP-D3(BJ)": 0.19, "CCSD(T)": 0.8}, "agreement": "They agree on its sign, and span 0.61 eV (109% of ωB97M-V's).", "of_which_eV": {"spin–orbit": 0.0}}, "adiabatic_electron_affinity": {"eV": {"ωB97M-V": 1.12, "PBE0-D3(BJ)": 1.32, "r²SCAN-D4": 1.45, "B2GP-PLYP-D3(BJ)": 1.09, "CCSD(T)": 1.12}, "agreement": "They agree on its sign, and span 0.36 eV (32% of ωB97M-V's).", "of_which_eV": {"zero-point": 0.05, "spin–orbit": 0.0}}, "anion's_vertical_detachment_energy": {"eV": {"ωB97M-V": 1.88, "PBE0-D3(BJ)": 2.01, "r²SCAN-D4": 2.11, "B2GP-PLYP-D3(BJ)": 1.8, "CCSD(T)": 1.9}, "agreement": "They agree on its sign, and span 0.31 eV (16% of ωB97M-V's).", "of_which_eV": {"spin–orbit": 0.0}}, "the_ion's_relaxation_from_the_neutral's_structure_in_ωB97M-V_eV": -0.51, "the_extra_electron's_orbital_in_the_relaxed_anion_in_ωB97M-V": {"percent_on": {"Co 3d": 48, "N 2p": 18, "O 2p": 13, "C 2p": 12, "C 2s": 5}, "rms_radius_Å": 1.6, "note": "One of the two states is a broken-symmetry singlet, which can make this orbital too local.", "without_that_electron_it_is_a": "singlet"}}, "breaking": {"a_threshold_is": "The least energy that an electron has to bring, for two parts at rest in their lowest forms. An ion can appear later than that, since no barrier or rate of breaking is calculated, and attachment happens only at the molecule's resonances, which aren't calculated either. A negative threshold means that the step gives out energy. To break a bond into neutrals or an ion pair, an electron usually has to excite the molecule first, which can take several eV more than the energy given. Only the breaks that are listed were calculated, and another, such as one within a ligand or the loss of H2 or HX, may need less.", "breaks": [{"parts": [{"species": "Co(CO)2(NO)", "name": "dicarbonyl(nitrosyl)cobalt", "spins": {"Co(CO)2(NO)": "singlet", "Co(CO)2(NO)⁺": "doublet", "Co(CO)2(NO)⁻": "doublet"}, "in_ωB97M-V_eV": {"adiabatic ionisation energy": 7.26, "adiabatic electron affinity": 1.56}}, {"species": "CO", "name": "carbon monoxide", "spins": {"CO": "singlet", "CO⁺": "doublet"}, "in_ωB97M-V_eV": {"adiabatic ionisation energy": 14.21}, "notes": ["No form of CO⁻ was found that holds its electron and lies less than 1 eV above CO, in ωB97X-D3(BJ) and without zero-point energy."]}], "thresholds": [{"bond dissociation energy at 0 K": "Co(CO)3(NO) → Co(CO)2(NO) + CO", "eV": {"ωB97M-V": 1.2, "PBE0-D3(BJ)": 1.45, "r²SCAN-D4": 1.93, "B2GP-PLYP-D3(BJ)": 1.64, "CCSD(T)": 1.75}, "agreement": "They agree on its sign, and span 0.73 eV (61% of ωB97M-V's).", "of_which_eV": {"zero-point": -0.11, "spin–orbit": 0.0}}, {"dissociative ionisation": "e⁻ + Co(CO)3(NO) → Co(CO)2(NO)⁺ + CO + 2 e⁻", "eV": {"ωB97M-V": 8.47, "PBE0-D3(BJ)": 9.02, "r²SCAN-D4": 10.03, "B2GP-PLYP-D3(BJ)": 8.94, "CCSD(T)": 9.43}, "agreement": "They agree on its sign, and span 1.56 eV (18% of ωB97M-V's).", "of_which_eV": {"zero-point": -0.12, "spin–orbit": 0.0}, "dissociation_energy_of_Co(CO)3(NO)⁺_into_these_in_ωB97M-V_eV": 0.91}, {"dissociative ionisation": "e⁻ + Co(CO)3(NO) → Co(CO)2(NO) + CO⁺ + 2 e⁻", "eV": {"ωB97M-V": 15.42, "PBE0-D3(BJ)": 15.43, "r²SCAN-D4": 15.76, "B2GP-PLYP-D3(BJ)": 15.67, "CCSD(T)": 15.75}, "agreement": "They agree on its sign, and span 0.34 eV (2% of ωB97M-V's).", "of_which_eV": {"zero-point": -0.1, "spin–orbit": 0.0}, "dissociation_energy_of_Co(CO)3(NO)⁺_into_these_in_ωB97M-V_eV": 7.86}, {"dissociative attachment": "e⁻ + Co(CO)3(NO) → Co(CO)2(NO)⁻ + CO", "eV": {"ωB97M-V": -0.36, "PBE0-D3(BJ)": -0.31, "r²SCAN-D4": -0.12, "B2GP-PLYP-D3(BJ)": -0.03, "CCSD(T)": -0.09}, "agreement": "They leave its sign open, as one is within 0.05 eV of zero, and span 0.33 eV (92% of ωB97M-V's).", "of_which_eV": {"zero-point": -0.11, "spin–orbit": 0.0}, "dissociation_energy_of_Co(CO)3(NO)⁻_into_these_in_ωB97M-V_eV": 0.76}, {"ion pair": "e⁻ + Co(CO)3(NO) → Co(CO)2(NO)⁻ + CO⁺ + e⁻", "eV": {"ωB97M-V": 13.86, "PBE0-D3(BJ)": 13.66, "r²SCAN-D4": 13.71, "B2GP-PLYP-D3(BJ)": 14.0, "CCSD(T)": 13.91}, "agreement": "They agree on its sign, and span 0.34 eV (2% of ωB97M-V's).", "of_which_eV": {"zero-point": -0.11, "spin–orbit": 0.0}}]}, {"parts": [{"species": "Co(CO)3", "name": "tricarbonylcobalt", "spins": {"Co(CO)3": "doublet", "Co(CO)3⁺": "triplet", "Co(CO)3⁻": "singlet"}, "in_ωB97M-V_eV": {"adiabatic ionisation energy": 6.86, "adiabatic electron affinity": 1.27}}, {"species": "NO", "name": "nitric oxide", "spins": {"NO": "doublet", "NO⁺": "singlet", "NO⁻": "triplet"}, "in_ωB97M-V_eV": {"adiabatic ionisation energy": 9.35, "adiabatic electron affinity": 0.11}}], "thresholds": [{"bond dissociation energy at 0 K": "Co(CO)3(NO) → Co(CO)3 + NO", "eV": {"ωB97M-V": 1.57, "PBE0-D3(BJ)": 1.83, "r²SCAN-D4": 2.62, "B2GP-PLYP-D3(BJ)": 1.85, "CCSD(T)": 2.27}, "agreement": "They agree on its sign, and span 1.05 eV (67% of ωB97M-V's).", "of_which_eV": {"zero-point": -0.1, "spin–orbit": -0.01}}, {"dissociative ionisation": "e⁻ + Co(CO)3(NO) → Co(CO)3⁺ + NO + 2 e⁻", "eV": {"ωB97M-V": 8.43, "PBE0-D3(BJ)": 9.04, "r²SCAN-D4": 10.43, "B2GP-PLYP-D3(BJ)": 8.84, "CCSD(T)": 9.57}, "agreement": "They agree on its sign, and span 2.00 eV (24% of ωB97M-V's).", "of_which_eV": {"zero-point": -0.12, "spin–orbit": -0.01}, "dissociation_energy_of_Co(CO)3(NO)⁺_into_these_in_ωB97M-V_eV": 0.88}, {"dissociative ionisation": "e⁻ + Co(CO)3(NO) → Co(CO)3 + NO⁺ + 2 e⁻", "eV": {"ωB97M-V": 10.92, "PBE0-D3(BJ)": 11.4, "r²SCAN-D4": 12.21, "B2GP-PLYP-D3(BJ)": 11.19, "CCSD(T)": 11.47}, "agreement": "They agree on its sign, and span 1.29 eV (12% of ωB97M-V's).", "of_which_eV": {"zero-point": -0.07, "spin–orbit": 0.0}, "dissociation_energy_of_Co(CO)3(NO)⁺_into_these_in_ωB97M-V_eV": 3.36}, {"dissociative attachment": "e⁻ + Co(CO)3(NO) → Co(CO)3⁻ + NO", "eV": {"ωB97M-V": 0.3, "PBE0-D3(BJ)": 0.3, "r²SCAN-D4": 0.51, "B2GP-PLYP-D3(BJ)": -3.13, "CCSD(T)": 0.05}, "agreement": "They disagree on its sign, and span 3.64 eV (1213% of ωB97M-V's).", "of_which_eV": {"zero-point": -0.1, "spin–orbit": 0.0}, "dissociation_energy_of_Co(CO)3(NO)⁻_into_these_in_ωB97M-V_eV": 1.42}, {"dissociative attachment": "e⁻ + Co(CO)3(NO) → Co(CO)3 + NO⁻", "eV": {"ωB97M-V": 1.47, "PBE0-D3(BJ)": 1.63, "r²SCAN-D4": 2.33, "B2GP-PLYP-D3(BJ)": 1.79, "CCSD(T)": 2.26}, "agreement": "They agree on its sign, and span 0.86 eV (59% of ωB97M-V's).", "of_which_eV": {"zero-point": -0.13, "spin–orbit": 0.0}, "dissociation_energy_of_Co(CO)3(NO)⁻_into_these_in_ωB97M-V_eV": 2.59}, {"ion pair": "e⁻ + Co(CO)3(NO) → Co(CO)3⁺ + NO⁻ + e⁻", "eV": {"ωB97M-V": 8.33, "PBE0-D3(BJ)": 8.84, "r²SCAN-D4": 10.14, "B2GP-PLYP-D3(BJ)": 8.78, "CCSD(T)": 9.56}, "agreement": "They agree on its sign, and span 1.81 eV (22% of ωB97M-V's).", "of_which_eV": {"zero-point": -0.16, "spin–orbit": 0.0}}]}], "notes": ["In ωB97M-V the lowest dissociative ionisation here is e⁻ + Co(CO)3(NO) → Co(CO)3⁺ + NO + 2 e⁻, at 8.43 eV. Another is lower in PBE0-D3(BJ), r²SCAN-D4 and CCSD(T).", "In ωB97M-V the lowest dissociative attachment here is e⁻ + Co(CO)3(NO) → Co(CO)2(NO)⁻ + CO, at -0.36 eV. Another is lower in B2GP-PLYP-D3(BJ)."]}, "structures": [{"species": "Co(CO)3(NO)", "spin": "singlet", "⟨S²⟩_in_ωB97M-V": 0.76, "in_ωB97X-D3(BJ)": {"parts": [{"part": "Co", "count": 1, "Hirshfeld_charge_e": 0.01, "Hirshfeld_spin": 1.02}, {"part": "CO", "count": 3, "distances_Å": {"Co–C": 1.846}, "Hirshfeld_charge_e": 0.03, "Hirshfeld_spin": -0.02}, {"part": "NO", "count": 1, "distances_Å": {"Co–N": 1.682}, "Hirshfeld_charge_e": -0.09, "Hirshfeld_spin": -0.97}], "angles_degrees": {"C–Co–C": [102], "C–Co–N": [116]}, "zero_point_energy_eV": 0.869, "atoms_Å": "Co 0.000 0.000 0.000; C 1.438 -0.755 -0.878; O 2.343 -1.195 -1.399; C -1.087 0.504 -1.404; O -1.757 0.848 -2.250; C -0.875 -1.486 0.657; O -1.410 -2.381 1.099; N 0.358 1.199 1.124; O 0.601 2.025 1.899"}}, {"species": "Co(CO)3(NO)⁺", "spin": "doublet", "⟨S²⟩_in_ωB97M-V": 1.47, "starts_relaxed": {"by the learned potential": 20, "by DFT": 3}, "in_ωB97X-D3(BJ)": {"parts": [{"part": "Co", "count": 1, "Hirshfeld_charge_e": 0.2, "Hirshfeld_spin": 1.7}, {"part": "CO", "count": 2, "distances_Å": {"Co–C": 1.972}, "Hirshfeld_charge_e": 0.2, "Hirshfeld_spin": 0.03}, {"part": "CO", "count": 1, "distances_Å": {"Co–C": 1.993}, "Hirshfeld_charge_e": 0.18, "Hirshfeld_spin": 0.01}, {"part": "NO", "count": 1, "distances_Å": {"Co–N": 1.811}, "Hirshfeld_charge_e": 0.22, "Hirshfeld_spin": -0.76}], "angles_degrees": {"C–Co–C": [98, 103], "C–Co–N": [99, 126]}, "zero_point_energy_eV": 0.825, "atoms_Å": "Co 0.000 0.000 0.000; C 0.825 1.212 1.319; O 1.307 1.916 2.043; C -0.961 1.381 -1.068; O -1.512 2.169 -1.641; C -1.551 -0.719 0.985; O -2.441 -1.138 1.517; N 0.868 -0.835 -1.352; O 1.402 -1.343 -2.206"}}, {"species": "Co(CO)3(NO)⁻", "spin": "doublet", "⟨S²⟩_in_ωB97M-V": 1.05, "starts_relaxed": {"by the learned potential": 20, "by DFT": 2}, "in_ωB97X-D3(BJ)": {"parts": [{"part": "Co", "count": 1, "Hirshfeld_charge_e": -0.14, "Hirshfeld_spin": -0.41}, {"part": "CO", "count": 2, "distances_Å": {"Co–C": 1.764}, "Hirshfeld_charge_e": -0.18, "Hirshfeld_spin": 0.04}, {"part": "CO", "count": 1, "distances_Å": {"Co–C": 1.784}, "Hirshfeld_charge_e": -0.2, "Hirshfeld_spin": 0.1}, {"part": "NO", "count": 1, "distances_Å": {"Co–N": 1.81}, "Hirshfeld_charge_e": -0.3, "Hirshfeld_spin": 1.23}], "angles_degrees": {"C–Co–C": [102, 108, 112], "C–Co–N": [110, 114]}, "zero_point_energy_eV": 0.816, "atoms_Å": "Co 0.000 0.000 0.000; C 1.461 -0.710 -0.686; O 2.420 -1.182 -1.126; C -1.044 0.524 -1.349; O -1.717 0.728 -2.266; C -0.698 -1.357 0.886; O -1.148 -2.258 1.450; N 0.308 1.391 1.116; O 0.752 1.713 2.174"}}], "notes_on_the_results": {"doubts": ["ωB97M-V's vertical ionisation energy is 0.50 eV (6%) below the measured value that our check had for this molecule. CCSD(T) is within 0.24 eV of it.", "ωB97M-V is 1.23 eV from CCSD(T) for e⁻ + Co(CO)3(NO) → Co(CO)3⁺ + NO⁻ + e⁻ (and over 0.35 eV for the adiabatic ionisation energy and 6 more thresholds), so the main value is unsure.", "CCSD(T) is unsure, since its triples move it by 1.33 eV for e⁻ + Co(CO)3(NO) → Co(CO)3⁺ + NO + 2 e⁻ (and over 0.6 eV for the adiabatic ionisation energy and 2 more thresholds).", "The double hybrid lies 3.42 eV outside the other functionals' range for e⁻ + Co(CO)3(NO) → Co(CO)3⁻ + NO. Either side may be wrong, as where one determinant describes a species badly.", "In ωB97M-V, Co(CO)3(NO) is a mixture of spins (⟨S²⟩ is 0.76, against 0.00 for a pure singlet), and no energy is corrected for that.", "In ωB97M-V, Co(CO)3(NO)⁺ is a mixture of spins (⟨S²⟩ is 1.47, against 0.75 for a pure doublet), and no energy is corrected for that.", "In ωB97M-V, Co(CO)3(NO)⁻ is a mixture of spins (⟨S²⟩ is 1.05, against 0.75 for a pure doublet), and no energy is corrected for that.", "In ωB97M-V, Co(CO)2(NO) is a mixture of spins (⟨S²⟩ is 1.17, against 0.00 for a pure singlet), and no energy is corrected for that.", "In ωB97M-V, Co(CO)2(NO)⁺ is a mixture of spins (⟨S²⟩ is 1.47, against 0.75 for a pure doublet), and no energy is corrected for that.", "In ωB97M-V, Co(CO)2(NO)⁻ is a mixture of spins (⟨S²⟩ is 1.39, against 0.75 for a pure doublet), and no energy is corrected for that.", "In the reference determinant of CCSD(T), Co(CO)3 is a mixture of spins (⟨S²⟩ is 1.08, against 0.75 for a pure doublet), which makes CCSD(T) and B2GP-PLYP-D3(BJ) less sure.", "In ωB97M-V, Co(CO)3(NO)⁺ at the neutral's structure is a mixture of spins (⟨S²⟩ is 1.25, against 0.75 for a pure doublet), and no energy is corrected for that.", "In the reference determinant of CCSD(T), Co(CO)3(NO)⁻ at the neutral's structure is a mixture of spins (⟨S²⟩ is 1.14, against 0.75 for a pure doublet), which makes CCSD(T) and B2GP-PLYP-D3(BJ) less sure.", "In ωB97M-V, Co(CO)3(NO) at the anion's structure is a mixture of spins (⟨S²⟩ is 1.04, against 0.00 for a pure singlet), and no energy is corrected for that."]}, "run_times": ["ωB97X-D3(BJ) relaxations of a neutral species, with its vibrations, and its single points in four functionals and with spin–orbit coupling, and its ions at that structure, its Hartree–Fock orbitals and its dipole in small fields, in PySCF, 3 runs (7 to 9 atoms): 992 to 1,186 s each on 8 vCPUs (AMD EPYC).", "CCSD(T) in a quadruple-zeta basis, in PySCF, 18 runs (7 to 9 atoms): 573 to 12,426 s each on 32 vCPUs (AMD EPYC, Intel Xeon).", "search over the ions' shapes, conformers and spins, with the learned potential OrbMol-v2, 3 runs (7 to 9 atoms): 20 to 33 s each on 4 vCPUs (AMD EPYC, Intel Xeon).", "ωB97X-D3(BJ) relaxations of a cation, with its vibrations, and its single points in four functionals and with spin–orbit coupling, in PySCF, 3 runs (7 to 9 atoms): 854 to 1,923 s each on 8 vCPUs (AMD EPYC, Intel Xeon).", "ωB97X-D3(BJ) relaxations of an anion, with its vibrations, and its single points in four functionals and with spin–orbit coupling, in PySCF, 3 runs (7 to 9 atoms): 1,098 to 1,903 s each on 8 vCPUs (AMD EPYC).", "ωB97X-D3(BJ) relaxations of a neutral species, with its vibrations, and its single points in four functionals and with spin–orbit coupling, and its ions at that structure, its Hartree–Fock orbitals and its dipole in small fields, in PySCF, 2 runs (2 atoms): 21 to 32 s each on 4 vCPUs (AMD EPYC).", "CCSD(T) in a quadruple-zeta basis, in PySCF, 5 runs (2 atoms): 7 to 22 s each on 4 vCPUs (AMD EPYC).", "ωB97X-D3(BJ) relaxations of a cation, with its vibrations, and its single points in four functionals and with spin–orbit coupling, in PySCF, 2 runs (2 atoms): 20 to 26 s each on 4 vCPUs (AMD EPYC).", "ωB97X-D3(BJ) relaxations of an anion, in PySCF (2 atoms): 14 s on 4 vCPUs (AMD EPYC).", "ωB97X-D3(BJ) relaxations of an anion, with its vibrations, and its single points in four functionals and with spin–orbit coupling, in PySCF (2 atoms): 55 s on 4 vCPUs (AMD EPYC).", "a repeat of two charges' ωB97M-V single points, for the orbital between them, in PySCF, 3 runs (9 atoms): 197 to 289 s each on 8 vCPUs (AMD EPYC)."]}